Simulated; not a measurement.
{"formula": "AgCd2InSe4", "space_group": "I-42m", "property": "point defect", "of": {"defect": "Ag on Cd's site"}, "method": {"name": "r²SCAN+rVV10 supercell at one k-point, searched from several starting structures in PBEsol, corrected for its size, and set against HSE06's band edges", "program": "VASP 6.6.1, with our DFT code for the band edges and the permittivity, and pydefect 0.10.1 for the correction", "known_error": "This sort of defect wasn't checked systematically, but donors' levels deeper than 0.1 eV were 0.4 eV from measured ones on average, and anion vacancies' 0.6 eV; formation energies were 0.5 eV off for Schottky and Frenkel pairs, nearly all in halides, and a like calculation of neutral oxygen vacancies was 0.8 eV off."}, "notes": ["Charges from +3 to −3 were calculated, in a supercell of 48 atoms whose images lie 11.4 Å apart. There, at one mean-value k-point, away from Γ, VASP relaxed 21 defect structures with PBEsol, and then, with r²SCAN+rVV10, the best at each charge that the defect held. A relaxation stops, often at its first step in the second functional, once it is predicted to gain under 4 meV more in the first or 8 meV in the second, and that gain is counted. One that runs out of steps may have up to 50 meV left. The size correction (after Kumagai and Oba) uses a static permittivity of 10.4 to 10.6 by axis.", "Where Ag has a partly filled d or f shell, its levels are less sure, since r²SCAN misplaces such a shell.", "The remaining notes are on the crystal's structure and ground state.", "r²SCAN+rVV10 puts Cu's and Ag's filled d levels too high, so such a compound's gap is typically 0.6 to 1.1 eV too narrow, and can close."], "caution": "Some of these results are doubtful; see the notes after them.", "values": {"host_band_gap_eV": 1.19, "stable_charges": [0, -1], "transition_levels": [{"charges": "0/-1", "above_valence_band_eV": 0.16, "below_conduction_band_eV": 1.03, "kind": "probably a shallow acceptor"}], "formation_energy_with_fermi_level_at_valence_band_top_eV": {"0": 0.95, "-1": 1.11}, "formation_energy_with_fermi_level_in_mid_gap_eV": 0.51, "growth_for_these_energies": {"favours_the_defect": "most", "chemical_potentials_from_elements_at_0_K_eV": {"Ag": -0.16, "Cd": -1.4}, "in_equilibrium_with": ["solid AgInSe₂ from the Materials Project", "solid AgSe₂ (structure by analogy)", "solid Ag₂Se from the Materials Project"]}, "opposite_growth": {"chemical_potentials_from_elements_at_0_K_eV": {"Ag": 0.0, "Cd": -1.01}, "in_equilibrium_with": ["elemental Ag", "solid CdSe from the Materials Project", "solid CdIn₂Se₄ from the Materials Project"], "adds_to_formation_energy_eV": 0.23}, "unpaired_electrons": {"0": 1, "-1": 0}}, "structure": {"cell": {"a": 6.115, "c": 11.978}, "sites": [["Ag", "2a", 0, 0, 0], ["Cd", "4d", 0, 0.5, 0.25], ["In", "2b", 0, 0, 0.5], ["Se", "8i", 0.2468, 0.2468, 0.3769]], "relaxed_in": "r²SCAN+rVV10", "starting_structure": "a calculated one from the Alexandria database"}, "ground_state": {"method": "r²SCAN+rVV10", "program": "our DFT code", "energy_above_hull_meV_per_atom": 1, "magnetic_order": "none"}, "notes_on_the_results": {"notes": ["Aligned by the mean electrostatic potential, HSE06's valence-band top lies 0.32 eV below r²SCAN+rVV10's, and its conduction-band bottom 0.24 eV above r²SCAN+rVV10's, whose gap is 0.63 eV with the supercell's settings. Unless it is said below, a deep level stays put while those edges move, so its depth changes by that edge's shift.", "At a charge of 0 the hole has a wide orbital made of the band's own states, so that hole's energy is counted from the valence-band top, and moves with it from r²SCAN to HSE06.", "At a charge of −1, it has 4 Se at 2.60 Å, where Cd had 4 Se at 2.64 Å. At a charge of 0, with one unpaired electron and 51% of the atoms' spin on two Ag and five Se, it has 4 Se at 2.59 Å, where Cd had 4 Se at 2.64 Å.", "These energies put the crystal 1 meV per atom above its competing phases of other formulas, which is within the functional's error, so it is taken as level with them, which narrows the chemical potentials' range or fixes them.", "The following capture's numbers are only for information, and aren't settled, since a carrier has a wide orbital, which so small a cell confines. At a charge of 0 the defect can capture an electron from the conduction-band bottom, which frees 1.03 eV. The atoms then move, by 0.9 amu^½ Å in mass-weighted distance, and give 0.09 eV to phonons, so the emission peaks at 0.95 eV. Of that relaxation, 0.06 eV is the correction for the cell's size, mostly for the ions' polarisation beyond it. The motion and its forces are only those within the cell. They relax too little within the cell for the phonons' energy to be told from noise, but by a classical estimate the band is 0.16 eV wide at half its height at 300 K. As it came, that energy is 21 meV, for a Huang–Rhys factor of 4.0, which is only for information. The two states' parabolas cross 2.6 eV up, which is the classical barrier to capture without light. Any error in HSE06's gap passes into these energies.", "These further numbers aren't settled. At a charge of 0 the search for a trapped hole found one that is bound by 0.44 eV, but only 18% of it lies on its leading atom. The distortion that traps the hole costs 0.11 eV, so that its light would peak at 0.64 eV.", "With the Fermi level at the valence-band top, the formation energy is 2.85 eV at a charge of +3, 1.53 eV at +2 and 1.11 eV at +1. By these runs those charges are never stable, and in a larger cell the defect may not keep them.", "With the Fermi level less than 0.08 eV below the conduction-band bottom its energy is below zero, so it would form until it had pushed the Fermi level back.", "The level (0/−1) is probably shallow, since nearly all of its depth is the correction for the cell's size. Only the nearest neighbours are listed, so longer bonds may be left out."]}, "run_times": {"this_property": ["Our DFT code, r²SCAN single point, 2 runs (8 atoms): 6 s (75 k-points) and 12 s (200 k-points) on 4 vCPUs (Intel Xeon 6975P-C).", "Our DFT code, r²SCAN single point with band energies, 3 runs (8 atoms): from 8 s (75 k-points, bands at 4 k-points) to 14 s (5×5×5 k-mesh, bands at 70 k-points) on 4 vCPUs, summing to 31 s.", "Our DFT code, HSE06 single point (8 atoms, 75 k-points): 36 s on 16 vCPUs (AMD EPYC).", "Our DFT code, r²SCAN DFPT Γ-point phonons, permittivity and Born charges with their ground state (8 atoms, 200 k-points, further k-points of its own for the field's response): 4.3 min on 4 vCPUs (Intel Xeon 6975P-C).", "pydefect, finite-size charge corrections, 31 runs: 2 to 5 s each on 4 vCPUs, summing to 75 s.", "Its runs, timed or not, include those on the perfect crystal, and any on an element, but not those behind its hull of competing phases."]}}